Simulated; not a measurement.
{"formula": "NbV2Al", "space_group": "P4/mmm", "property": "optical response and colour of a metal", "method": {"name": "r²SCAN", "program": "dft", "known_error": "In our tests on 21 metals, its reflectance near 633 nm missed the measured one by 4 percentage points in the median, but by 19 to 28 in copper, TiN and AuAl₂, and in an earlier test by 38 in VN."}, "notes": ["The spectrum is that of independent particles, without local fields or spin–orbit coupling. The free electrons' damping isn't calculated, but taken as 0.1 eV. The transitions between bands are smeared by 0.1 eV, and their lifetimes, which would smooth peaks and dips, are left out.", "A reflectance is a flat surface's at normal incidence, and the colour is that of its mirror reflection in daylight. They and ε are means over polarisations. The film is free-standing and has that mean ε, and the sunlight is AM1.5G. The sphere is far smaller than the wavelength, and a value for a range is a mean over photon energy.", "These are the figures of the magnetic order that is given, and can change much with that order. The plasma energy and colour can be far off if the moments are false.", "The lowest plasmon is taken as the first energy at which ε₁ rises through zero with an ε₂ under 2, or under 5 if that zero is sharp. The strongest peak of energy loss can lie far higher. Over 8 eV ε₁ often grazes zero, so the plasmon can be many eV wide, and another zero could have counted. Its energy hasn't been tested against measurement.", "The remaining notes are on the crystal's structure and ground state.", "r²SCAN can give a metal moments that are too large, or that the real one lacks, and can choose the wrong order.", "r²SCAN's large moments on V made several metals' volumes over 5% too large in our tests."], "values": {"unscreened_plasma_energy_of_free_electrons_eV": 2.75, "least_unscreened_plasma_energy_over_polarisations_eV": 2.55, "polarisation_of_plasmon_and_onset": "along c", "lowest_plasmon_eV": 18.69, "interband_onset_eV": null, "reflectance_percent": {"450 nm": 54, "550 nm": 55, "633 nm": 57, "650 nm": 57}, "permittivity_at_633_nm": {"ε1": 8.6, "ε2": 29}, "interband_ε2": {"0.5 eV": 18, "0.75 eV": 26, "1 eV": 37, "1.25 eV": 30, "1.5 eV": 29, "2 eV": 28, "3 eV": 22, "5 eV": 9.9}, "colour_CIELAB": {"L*": 79, "a*": 0, "b*": 2, "C*": 2}, "sunlight_absorbed_by_an_opaque_piece_percent": 44, "daylight_through_a_10_nm_film_percent": 16, "width_of_hyperbolic_range_eV": 0.0, "absorption_of_a_small_sphere_in_water_um2_per_um3": {"400 to 700 nm": 9.7, "700 to 1350 nm": 3.2}, "mean_interband_ε2_from_800_to_2500_nm": 29}, "structure": {"cell": {"a": 4.342, "c": 3.293}, "sites": [["Nb", "1a", 0, 0, 0], ["V", "2e", 0, 0.5, 0.5], ["Al", "1c", 0.5, 0.5, 0]], "relaxed_in": "r²SCAN", "starting_structure": "a calculated one from the Alexandria database"}, "ground_state": {"method": "r²SCAN", "program": "dft", "energy_above_hull_meV_per_atom": 76, "magnetic_order": "antiferromagnetic"}, "notes_on_the_results": {"notes": ["The free electrons' plasma energy is 2.75 eV (2.5 across c and 3.1 along c). The plasmon is given for light polarised along c, where the crystal conducts best. That polarisation's ε₁ first rises through zero at 0.42 eV, but with an ε₂ of 36 that is too damped to count as a plasmon. The lowest zero that is sharp, or has little loss, is the plasmon at 18.69 eV.", "Up to 8 eV, the mean ε₂ of the transitions between bands has a local peak of 37 at 1.0 eV. For light polarised along c, the ε₂ of the transitions between bands is already over 1 at 0.3 eV, the lowest energy that is looked at, so no onset is given. A clear window, in which it stays under 1 just above the plasmon, is looked for only where the plasmon lies under 5 eV.", "At 633 nm, depending on the polarisation, it reflects 55% across c and 60% along c, a contrast of 5 points.", "The absorption of a small sphere of it in water has no strong, clear peak between 0.5 and 5 eV, but rises to 51 μm² per μm³ by 5 eV. The sphere's plasmon needs ε₁ near −3.5 and a small ε₂.", "From 1.98 eV to 2.23 eV, ε₁ is negative for one polarisation and positive for another, and that is the widest of several such stretches. But to count as hyperbolic it has to be larger in size than ε₂ in both, and no such range is 0.05 eV wide. Within that stretch it comes nearest at 2.08 eV, where ε is 12 + 28i across c and −2.0 + 25i along c.", "The remaining notes are on the crystal's structure and ground state.", "The crystal lies 76 meV per atom above another structure of this formula, one built by analogy with a form of Mn₂NbAl, in space group Fm-3m."]}, "run_times": {"this_property": ["r²SCAN single point with independent-particle optics (8 atoms, 720 k-points, 180-point k-mesh for the optics, 111 bands, k·p interpolation between the k-points, spin-polarised): 1.9 min on 4 vCPUs (AMD EPYC)."]}}